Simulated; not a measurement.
{"formula": "PrAs2", "space_group": "P2_1/c", "property": "relaxed structure and formation energy", "method": {"name": "r²SCAN", "program": "our DFT code", "known_error": "On compounds of trivalent lanthanides with 4f in the core in our tests, it missed measured volumes by 1.5% and five formation enthalpies by 0.1 eV per atom on average. Its competing phases and elements may have used one too. Put on one zero, their energies agreed within 0.13 meV per atom in nine of ten, but about one magnetic run in fifty ended in another state."}, "notes": ["A learned potential took the relaxation's first steps, and DFT finished it. No distortion of lower symmetry was looked for, except any that an order of spins or orbitals brings, so the crystal may be unstable against one.", "The hull is built from a list of measured and predicted phases of these elements, in the same method. Most of those were relaxed by a learned potential and then loosely by DFT, which in a few left the potential's cell as it was.", "A label such as As1 counts that element's sites, in the structure's order.", "Pr is calculated as trivalent, with its 4f electrons held in the core, so their moment and levels are left out. Its PAW file is pslibrary's, regenerated with an added f projector that was set by agreement with VASP.", "Holding 4f in the core leaves false steps in formation energy from one lanthanide to the next. The energy above the hull mostly cancels these steps. A frozen 4f shell overstates the lanthanides' contraction. In our r²SCAN tests against measured cells, insulators' volumes were typically 2% too large with Pr or Nd and 1 to 2% too small with Dy to Tm, against 0.5% too large with Y, La or Lu."], "caution": "Some of these results are doubtful; see the notes after them.", "values": {"formation_energy_eV_per_atom": -1.165, "energy_above_hull_meV_per_atom": 15, "band_gap_eV": 0.15, "gap_is_direct": false, "least_direct_gap_eV": 0.83, "density_g_per_cm3": 6.53, "volume_Å3_per_atom": 24.63, "magnetic_order_without_4f_moments": "none", "dimensions_of_bonding": 3, "is_polar": false, "nearest_neighbours_Å": {"As–As": 2.47, "Pr–As": 3.04}, "neighbours": {"Pr": "9 As at 3.04 to 3.25 Å [1 more As at 4.07 Å]", "As1": "2 As at 2.47 and 2.50 Å (106° apart) and 4 Pr at 3.12 to 3.25 Å", "As2": "1 As at 2.47 Å and 5 Pr at 3.04 to 3.24 Å"}, "lowest_mixture_of_other_formulas": [{"formula": "PrAs", "space_group": "Fm-3m", "share_of_atoms": 0.667, "formation_energy_eV_per_atom": -1.77, "structure_is_from": "the Materials Project"}, {"formula": "As", "share_of_atoms": 0.333}], "energy_above_that_mixture_meV_per_atom": 15}, "structure": {"cell": {"a": 4.181, "b": 6.936, "c": 10.625, "beta": 106.41}, "sites": [["Pr", "4e", 0.0872, 0.1889, 0.3584], ["As", "4e", 0.2808, 0.6229, 0.4516], ["As", "4e", 0.4638, 0.146, 0.6682]], "relaxed_in": "r²SCAN", "before_relaxation": {"source": "a calculated one from the Materials Project", "space_group": "P2_1/c", "cell": {"a": 4.182, "b": 6.937, "c": 10.629, "beta": 106.44}, "sites": [["Pr", "4e", 0.0876, 0.1885, 0.3586], ["As", "4e", 0.2801, 0.6227, 0.4516], ["As", "4e", 0.4644, 0.1464, 0.6688]]}}, "notes_on_the_results": {"notes": ["With a gap as narrow as this crystal's, r²SCAN can put the wrong valley lowest, as it does in Ge.", "Through its 9 As, Pr shares faces with 4 Pr, edges with 8 Pr, and corners with 4 Pr.", "The formation energy is relative to double hcp Pr and black As (not its usual form).", "Learned potentials relaxed some other structures of this formula and put them higher, and DFT didn't calculate them, so one may still be lower. The nearest are in space groups Cc and Cmce, and are estimated to lie about 20 and 30 meV per atom higher.", "The relaxed crystal is itself among the listed phases, one from the Materials Project, and the Materials Project or the COD lists a sample in its space group.", "No moments survive from a start with parallel spins.", "The band gap is indirect, from the zone-boundary point k = (0.5, 0, 0) to the zone-boundary point k = (0, 0.5, 0.5). The least direct gap lies at a point near k = (0.46, 0, −0.82). Here k is in the reciprocal axes of the conventional cell.", "In r²SCAN, a gap as narrow as this crystal's is often half the real one, or less."]}, "run_times": {"relaxation_and_ground_state": ["Our DFT code, r²SCAN single point, 5 runs (12 atoms): from 8 s (40 k-points, light settings) to 22 s (160 k-points) on 4 vCPUs (AMD EPYC), summing to 78 s.", "Our DFT code, r²SCAN relaxation (12 atoms, 72 k-points, 6 steps): 14 s on 16 vCPUs (AMD EPYC).", "Our DFT code, r²SCAN single point with band energies, 2 runs (12 atoms, 72 k-points): 10 s (bands at 57 k-points) and 24 s (bands at 157 k-points) on 16 vCPUs (AMD EPYC).", "Our DFT code, r²SCAN single point with band energies (12 atoms, 72 k-points, bands at 10 k-points): 26 s on 4 vCPUs (Intel Xeon).", "Together these used 20 vCPU-minutes."]}}